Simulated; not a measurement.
{"formula": "BaCd(SeO4)2", "space_group": "R-3", "property": "band gap", "method": {"name": "HSE06, without phonons or spin–orbit coupling, but for the values that name the coupling", "program": "dft", "known_error": "In our tests on crystals other than halides to which it gave 4 to 6 eV, HSE06 missed 14 measured band gaps by 0.4 eV on average, nearly always too narrow, and 28 edges of absorption by as much, either way."}, "notes": ["Coordinates of k are in the reciprocal axes of the conventional cell."], "values": {"band_gap_eV": 5.14, "gap_type": "indirect", "valence_top_at": "zone-boundary point k = (0.5, 0, 0.5)", "conduction_bottom_at": "Γ", "least_direct_gap_eV": 5.29, "least_direct_gap_at": "Γ", "band_gap_with_spin_orbit_eV": 5.14}, "structure": {"cell": {"a": 5.166, "c": 22.858}, "sites": [["Ba", "3a", 0, 0, 0], ["Cd", "3b", 0, 0, 0.5], ["Se", "6c", 0, 0, 0.2477], ["O", "6c", 0, 0, 0.3198], ["O", "18f", 0.0139, 0.3121, 0.7734]], "relaxed_in": "r²SCAN", "starting_structure": "a calculated one from the Alexandria database"}, "ground_state": {"method": "r²SCAN", "program": "dft", "energy_above_hull_meV_per_atom": 21, "band_gap_eV": 3.9, "magnetic_order": "none"}, "notes_on_the_results": {"notes": ["Spin–orbit coupling doesn't change the gap in r²SCAN on this structure, and so is taken not to change HSE06's."]}, "run_times": {"this_property": ["HSE06 single point with band energies (12 atoms, 32 k-points, bands at 2 k-points): 14 s on 16 vCPUs (Intel Xeon).", "r²SCAN+SOC single point with band energies (12 atoms, 49 k-points, with a search for the band edges over many further k-points): 17 s on 16 vCPUs (Intel Xeon).", "Together these used 8.3 vCPU-minutes.", "Of these, the runs added for a study of the band edges with spin–orbit coupling (methods run: r²SCAN+SOC) used 4.5 vCPU-minutes.", "A calculation may also rest on runs that weren't added for it."]}}